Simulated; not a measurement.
{"formula": "Nb2P4O15", "space_group": "P2_1", "property": "surface energy and band edges", "of": {"face": "(0 0 1)", "termination": "O, with 2 O at 0.64 Å beneath it as cut"}, "method": {"name": "r²SCAN on a slab, with HSE06 for the band edges that are marked so", "program": "dft", "known_error": "In our tests on ten faces, ionisation energies were on average 0.4 eV off in HSE06 and 0.8 in r²SCAN, and up to 1.1 and 1.7 too low (MgO), and seven faces' affinities 0.3 and 0.4 eV off on average, and up to 0.9 and 1.2; the surface energy is untested."}, "notes": ["The band edges are the crystal's own, and leave out the face's states in the gap.", "The cut breaks 7.1 Nb–O (2.03 to 2.28 Å) bonds per nm², for the two new faces together.", "The slab is bare and stoichiometric. A learned potential (PET-OMat) chose its cut and starting positions, from which r²SCAN relaxed it, with its middle held. A reconstruction may have been missed.", "The remaining notes are on the crystal's structure and ground state.", "In a wide-gap oxide of Ti, V, Nb, Ta, Mo or W, the gap in r²SCAN is typically 0 to 15% below the measured edge of absorption, by our tests."], "caution": "Some of these results are doubtful; see the notes after them.", "values": {"surface_energy_J_per_m2": 1.01, "ionisation_energy_eV": 9.01, "electron_affinity_eV": 4.89, "ionisation_energy_hse06_eV": 9.84, "electron_affinity_hse06_eV": 4.5, "gap_at_face_eV": 2.95, "filled_surface_states_above_valence_top_eV": 1.0, "empty_surface_states_below_conduction_bottom_eV": 0.16, "tensile_surface_stress_averaged_over_directions_N_per_m": 0.0, "outer_atoms_move_out_from_slab_middle_A": {"O": 0.2}}, "structure": {"cell": {"a": 8.435, "b": 6.649, "c": 10.951, "beta": 105.79}, "sites": [["Nb", "2a", 0.1961, 0, 0.4017], ["Nb", "2a", 0.2158, 0.9766, 0.8975], ["P", "2a", 0.1732, 0.6731, 0.1432], ["P", "2a", 0.1901, 0.2971, 0.6577], ["P", "2a", 0.413, 0.6149, 0.6113], ["P", "2a", 0.4163, 0.3512, 0.1456], ["O", "2a", 0.0153, 0.5566, 0.094], ["O", "2a", 0.0355, 0.4152, 0.5983], ["O", "2a", 0.1606, 0.2149, 0.3159], ["O", "2a", 0.1707, 0.809, 0.7769], ["O", "2a", 0.1735, 0.809, 0.2534], ["O", "2a", 0.1993, 0.2271, 0.7909], ["O", "2a", 0.2193, 0.1273, 0.5739], ["O", "2a", 0.2218, 0.7826, 0.0376], ["O", "2a", 0.2815, 0.7108, 0.5113], ["O", "2a", 0.3089, 0.1986, 0.0661], ["O", "2a", 0.319, 0.5193, 0.1975], ["O", "2a", 0.3451, 0.4425, 0.6823], ["O", "2a", 0.4463, 0.0215, 0.4294], ["O", "2a", 0.464, 0.957, 0.9143], ["O", "2a", 0.4818, 0.7692, 0.7213]], "relaxed_in": "r²SCAN", "starting_structure": "a calculated one from the Materials Project", "slab": {"atoms": 84, "thickness_A": 21.1, "surface_cell": {"a": 6.65, "b": 8.44, "gamma": 90.0}}}, "ground_state": {"method": "r²SCAN", "program": "dft", "energy_above_hull_meV_per_atom": 15, "magnetic_order": "none"}, "notes_on_the_results": {"notes": ["The surface stress isn't converged with thickness: a thinner slab gives 0.4 N/m.", "Another cut of this face gives 1.03 J/m².", "The remaining notes are on the crystal's structure and ground state.", "The crystal's relaxation began in space group P1 with 42 atoms in the primitive cell, and ended within 0.03 Å of the higher symmetry of space group P2_1."]}, "run_times": {"this_property": ["The learned potential PET-OMat, first guess at the structure, which DFT may not use (42 atoms): 24 s on 4 vCPUs (AMD EPYC).", "The learned potential PET-OMat, screening and relaxations of candidate slabs, 3 runs (at most 128 atoms): from 3.0 min (1 face) to 21 min (14 faces) on 16 vCPUs (Intel Xeon), summing to 28 min.", "r²SCAN relaxation in a fixed cell, 6 runs (cell with vacuum): from 30 s (42 atoms, 6 k-points, 8 steps) to 4.5 min (126 atoms, 3 k-points, 26 steps) on 16 vCPUs (AMD EPYC), summing to 10 min.", "r²SCAN single point, 9 runs: from 17 s (42 atoms, 24 k-points) to 97 s (126 atoms, 8 k-points, cell with vacuum) on 16 vCPUs (AMD EPYC), summing to 5.8 min.", "r²SCAN single point, 2 runs (42 atoms, 4 k-points, cell with vacuum): 32 to 35 s each on 4 vCPUs (AMD EPYC).", "r²SCAN single point with band energies, 4 runs: from 11 s (42 atoms, 12 k-points, bands at 1 k-point) to 1.8 min (84 atoms, 12 k-points, bands at 20 k-points, cell with vacuum) on 16 vCPUs (AMD EPYC), summing to 4.1 min.", "HSE06 single point with band energies (42 atoms, 12 k-points, bands at 1 k-point): 52 s on 16 vCPUs (AMD EPYC).", "HSE06 single point, 2 runs (42 atoms, 4 k-points, cell with vacuum): 35 to 36 s each on 16 vCPUs (AMD EPYC).", "Together these used 14 vCPU-hours.", "These runs were for 4 cuts of its faces together."]}}